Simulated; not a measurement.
{"formula": "CaCuO2", "space_group": "P2_1/m", "property": "Bader charges", "method": {"name": "r²SCAN+U (U = 3 eV on Cu), with Bader's analysis of the density", "program": "our DFT code", "known_error": "In our tests on over 100 crystals, our DFT code's and VASP's mean charges of an element differed by 0.01 e in the median, and by about 0.3 e at most, in perchlorates, where our DFT code's match a calculation with all the electrons."}, "notes": ["Sites are numbered by element in the order of the structure's list, and are given only where an element's atoms differ by 0.05 e or more.", "A Bader charge is not an oxidation state: in a salt it's usually smaller, and in an alloy it also counts how the atoms share the space.", "Our own script averages the atoms' charges, and gives any maximum of the density on a bond between two like atoms of a non-metal or metalloid to those atoms.", "The remaining notes are on the crystal's structure and ground state.", "In our tests on ten oxides and oxychlorides of divalent Cu, the gap in r²SCAN with a U missed measured ones by 0.4 eV on average, and was from 1.0 too narrow to 0.4 too wide.", "r²SCAN+U can choose the wrong magnetic order, or give one to a crystal that really has none."], "caution": "The crystal's structure or ground state is in some doubt; see the notes after the results.", "structure": {"cell": {"a": 3.441, "b": 4.442, "c": 6.608, "beta": 103.06}, "sites": [["Ca", "2e", 0.2444, 0.25, 0.3591], ["Cu", "2e", 0.2781, 0.25, 0.869], ["O", "2e", 0.6642, 0.25, 0.1185], ["O", "2e", 0.8592, 0.25, 0.6265]], "relaxed_in": "r²SCAN+U (U = 3 eV on Cu)", "starting_structure": "a calculated one from the Open Quantum Materials Database"}, "values": {"mean_charges_e": {"Ca": 1.55, "Cu": 1.07, "O": -1.31}, "charges_of_unlike_sites_e": {"O1": -1.24, "O2": -1.38}, "mean_basin_volumes_Å3": {"Ca": 11.1, "Cu": 11.3, "O": 13.4}}, "ground_state": {"method": "r²SCAN+U", "program": "our DFT code", "energy_above_hull_meV_per_atom": 83, "magnetic_order": "antiferromagnetic"}, "notes_on_the_results": {"notes": ["The remaining notes are on the crystal's structure and ground state.", "Another structure of this formula, one from the Materials Project in space group P4/mmm, lies 71 meV per atom below the crystal.", "In its magnetic order, a distortion strains the crystal by up to 0.2% and shifts atoms by up to 0.03 Å, which is averaged out in the structure that is given."]}, "run_times": {"this_property": ["Our DFT code, r²SCAN+U single point with Bader charges (16 atoms, 240 k-points, spin-polarised): 38 s on 16 vCPUs (AMD EPYC)."]}}